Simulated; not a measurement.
{"formula": "Ba(N3)Cl", "space_group": "P2_1/m", "property": "effective masses", "method": {"name": "r²SCAN without spin–orbit coupling or phonons, as the bare bands' conductivity masses, averaged over each edge's carriers at 300 K", "program": "The DFT code and BoltzTraP2 26.3.1", "known_error": "We have no test on bands as narrow as its holes', whose masses depend strongly on the functional, and whose real carriers often hop as small polarons, while in our tests the electrons' masses of 12 semiconductors were 8% off HSE06's."}, "notes": ["A carrier's mass is the harmonic mean over directions.", "The distance to the next band is the least at one k-point, among the states within 0.1 eV of the edge.", "Coordinates of k are in the reciprocal axes of the conventional cell.", "The remaining notes are on the crystal's structure and ground state.", "r²SCAN makes azides too stable beside N₂. So an azide can seem stable though the real one would release energy by giving off N₂.", "The gap in r²SCAN is typically 20 to 30% too narrow, by our tests."], "structure": {"cell": {"a": 5.6, "b": 4.519, "c": 7.838, "beta": 101.45}, "sites": [["Ba", "2e", 0.1842, 0.25, 0.2625], ["N", "2e", 0.1388, 0.25, 0.8788], ["N", "2e", 0.3457, 0.25, 0.8669], ["N", "2e", 0.5507, 0.25, 0.8572], ["Cl", "2e", 0.7373, 0.25, 0.4467]], "relaxed_in": "r²SCAN", "starting_structure": "a calculated one from the Materials Project"}, "values": {"electron_mass_mₑ": 1.0, "electron_masses_by_direction_mₑ": {"at 2° from a": 0.66, "along b": 1.1, "at 2° from the normal to the ab plane": 2.1}, "electron_density_of_states_mass_mₑ": 1.1, "effective_density_of_conduction_states_at_300_K_per_cm3": 3e+19, "conduction_bottom_at": "zone-boundary point k = (0, 0, 0.5)", "distance_to_the_next_conduction_band_eV": 0.4, "hole_mass_mₑ": 7.9, "hole_masses_by_direction_mₑ": {"at 10° from a": 3.9, "along b": 13, "at 10° from the normal to the ab plane": 20}, "hole_density_of_states_mass_mₑ": 12, "effective_density_of_valence_states_at_300_K_per_cm3": 1.1e+21, "valence_top_at": "zone-boundary point k = (0.5, 0, 0)", "distance_to_the_next_valence_band_eV": 0.0}, "ground_state": {"method": "r²SCAN", "program": "dft", "energy_above_hull_meV_per_atom": 20, "magnetic_order": "none"}, "run_times": {"this_property": ["r²SCAN single point with band energies, 2 runs (10 atoms, 48 k-points): 7 s (bands at 1 k-point) and 13 s (bands at 86 k-points) on 4 vCPUs (AMD EPYC).", "r²SCAN single point with band energies, 4 runs (10 atoms, 48 k-points): from 9 s to 12 s (both of those: bands at 320 k-points) on 16 vCPUs (AMD EPYC), summing to 44 s.", "BoltzTraP2, band interpolation and Boltzmann transport (10 atoms, 6 bands, 573 irreducible k-points): 12 s on 4 vCPUs (AMD EPYC).", "Together these used 14 vCPU-minutes."]}}